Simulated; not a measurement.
{"film": "amorphous In–Ga oxide (In:Ga = 1:5)", "defect": "one added H", "method": "Plane-wave PAW DFT in VASP 6.6.1, with the potentials In_d, Ga_d_GW, Zn, O and H, at 450 eV, in a periodic amorphous cell of about 72 metal atoms, made self-consistent at the one k-point (¼, ¼, ¼). Each run begins with a rough one in PBEsol, which in a charged cell gives a BRMIX warning, as it starts from neutral atoms. Every run is a single point at a structure that r²SCAN relaxed in our DFT code, in a cell that a learned potential had quenched. A defect's structure is a minimum from a search about one site. It needn't be the lowest there, nor its charge the stable one. The cell has one defect for about 100 O, and a uniform background cancels any charge. Its O are matched to the perfect film's by the least movement, which also names any vacant site, and a distance from the defect is from the nearest of that site and its H. The O K edge is the absorption of X-rays by one O's 1s electron, in the dipole approximation, as the mean of three polarisations. The cell is made self-consistent, without spin, with a whole 1s electron or half of one taken from that O and from the cell, in the meta-GGA r²SCAN or LAK. With that density held, the empty levels are found at four special k-points. A line's energy is its level, plus the cost in total energy of the whole hole in the same functional, plus one constant for each method, which puts crystalline ZnO's highest peak at 537.6 eV, the median of seven published spectra, which span 1.1 eV. Lines are Gaussians, 1 eV wide at half height, and there are no vibrations or excitations of a second electron. Everything is for 528 to 548 eV. The edge is where the cross-section first reaches 0.25 Mb, the mean energy is weighted by it, and a peak is a maximum that stands out by 3% of the highest. An initial-state shift is the depth of r²SCAN's 1s level with no hole, less the mean in the perfect cell. For that, the levels of the half of the atoms that lie furthest from the defect are aligned with the perfect cell's. The O is the hydroxyl's, or at a vacancy the one within 4 Å whose level the vacancy changes most, up or down. It's compared with the O at the same site of the perfect film. A film's spectrum would be the mean over all its O. The initial-state shifts aren't corrected for the charged defect's periodic images or background. In, Ga and Zn count as bonded to O within 2.65, 2.35 and 2.5 Å, and to H within 2.45, 2.2 and 2.25, and H to O within 1.3.", "film's_making": "The film is modelled by 8 cubic, periodic and stoichiometric cells of 180 atoms, with no surface and no hydrogen of their own. A learned potential cooled each from a melt, at 10 K/ps from 1,900 to 700 K, at no pressure. r²SCAN relaxed the cells to zero pressure, though a cube keeps a shear stress of about 1 GPa, and aged them: it put a vacancy (neutral, and +2) or a proton at each O, or a hydride beside each metal atom, relaxed, undid that and relaxed again, and kept any form that was over 0.04 eV lower with no O–O or metal–metal bond. A wider search can still find lower ones. A sputtered or ALD film isn't made so, and its structure may differ.", "known_errors": "At three sites in r²SCAN with a whole hole, a 3×3×3 mesh in place of the four k-points changed the cross-section by 1% on average, and moved the edge and peaks by at most 0.1 eV, though a faint peak can come or go. No larger cell was tried, and no second code has repeated a spectrum.", "lab_check": "Six measured peaks of crystalline β-Ga₂O₃, In₂O₃ and Mg(OH)₂ were compared with our nearest ones. On the scale that we had fixed beforehand, from the highest peaks of ZnO and MgO, r²SCAN's with a whole hole were 1.0 eV off on average, or 30% of the peaks' spacing, which misses our bar of 15%. That matched different peaks of MgO, so after seeing the spectra we set the scale here on ZnO alone. On it the miss is 0.5 eV (15%) with a whole hole in either functional, which is no fresh test. Half a hole does as well on the oxides, but gives no separate first peak in the hydroxide. The heights weren't checked, and we found no measured spectrum of a film like these or of a defect.", "series": "O K edges: added H atoms in amorphous In–Ga oxide (In:Ga = 1:5)", "cell": {"name": "cell 7, site 85", "atoms_with_no_defect": "In12 Ga60 O108", "side_Å": 12.94, "film's_density_g/cm³": 5.5}, "charge": "+1", "hydrogen_is": "a hydroxyl", "atoms_within_4_Å_of_the_defect_or_described_below,_by_their_numbers_in_this_cell,_xyz_in_Å": "H 180: 0.00 0.00 0.00; O 167: 0.46 -0.16 0.84; O 170: -1.11 0.60 -1.75; Ga 61: 2.08 0.79 0.51; O 82: -1.48 1.72 1.18; O 74: 2.01 1.06 -1.28; In 1: -2.57 0.40 -0.10; O 144: 0.75 -1.78 -1.76; Ga 49: -0.96 -1.18 -2.25; In 8: -0.04 1.24 2.66; In 2: 0.17 -1.97 2.18; O 128: -2.16 -1.04 1.74; O 163: -2.35 -1.60 -0.98; O 132: 1.68 2.08 1.72; Ga 56: 0.95 -3.13 -0.45; O 85: -0.65 -3.20 0.65; O 141: 1.86 -2.56 1.06; Ga 50: 1.28 1.83 -2.76; O 96: 3.58 -0.23 0.36; O 150: 0.98 -0.51 3.46; Ga 65: -2.46 -2.74 0.77; Ga 44: -1.93 2.15 -2.63; Ga 64: -1.82 3.44 0.64", "O": "atom 167", "is": "a hydroxyl's O", "neighbours_(and_how_many_O_each_metal_has)": "Ga at 1.90 Å (4 O), In at 2.27 Å (6 O), In at 2.35 Å (6 O); H at 0.972 Å", "from_the_defect_Å": 0.97, "in_the_perfect_film": "Ga at 1.82 Å (4 O), In at 2.12 Å (6 O), In at 2.20 Å (6 O)", "moved_from_there_Å": 0.3, "initial-state_shift_in_r²SCAN_eV": 1.24, "of_which_the_change_from_the_perfect_film_eV": 1.5, "absorption_in_the_perfect_film": {"cross-section_in_Mb_at_every_0.5_eV_from_528_eV": {"r²SCAN, whole hole": "0.00 0.00 0.00 0.00 0.00 0.01 0.05 0.12 0.28 0.53 0.86 1.13 1.00 0.65 0.52 0.66 0.88 0.96 0.81 0.68 0.67 0.69 0.73 0.70 0.60 0.49 0.44 0.39 0.33 0.31 0.33 0.37 0.41 0.43 0.42 0.38 0.37 0.39 0.39 0.38 0.40", "r²SCAN, half a hole": "0.00 0.00 0.00 0.00 0.01 0.03 0.07 0.16 0.30 0.50 0.70 0.84 0.95 0.82 0.69 0.78 0.97 1.03 0.96 0.85 0.78 0.85 0.95 0.92 0.78 0.68 0.61 0.51 0.43 0.40 0.41 0.44 0.47 0.48 0.45 0.43 0.45 0.45 0.43 0.44 0.46", "LAK, whole hole": "0.00 0.00 0.00 0.00 0.00 0.01 0.05 0.12 0.28 0.52 0.81 1.04 0.93 0.65 0.58 0.74 0.93 0.91 0.74 0.62 0.63 0.64 0.66 0.64 0.59 0.49 0.43 0.39 0.34 0.31 0.33 0.37 0.41 0.42 0.40 0.36 0.35 0.38 0.38 0.37 0.40"}, "peaks_in_eV_(and_Mb)": {"r²SCAN, whole hole": "533.6 (1.14), 536.4 (0.96), 539.1 (0.73), 544.5 (0.43)", "r²SCAN, half a hole": "534.0 (0.95), 536.4 (1.03), 539.1 (0.96), 544.3 (0.48)", "LAK, whole hole": "533.6 (1.05), 536.2 (0.95), 539.0 (0.66), 544.3 (0.42)"}, "edge_eV": {"r²SCAN, whole hole": 531.93, "r²SCAN, half a hole": 531.84, "LAK, whole hole": 531.91}, "mean_energy_eV": {"r²SCAN, whole hole": 538.6, "r²SCAN, half a hole": 538.88, "LAK, whole hole": 538.6}}, "absorption_with_the_defect": {"cross-section_in_Mb_at_every_0.5_eV_from_528_eV": {"r²SCAN, whole hole": "0.00 0.00 0.00 0.00 0.00 0.00 0.00 0.00 0.00 0.00 0.02 0.07 0.23 0.57 1.01 1.34 1.24 1.13 1.10 0.99 0.88 0.84 0.86 0.89 0.82 0.77 0.80 0.80 0.70 0.55 0.43 0.36 0.31 0.31 0.34 0.41 0.44 0.42 0.37 0.36 0.39", "r²SCAN, half a hole": "0.00 0.00 0.00 0.00 0.00 0.00 0.00 0.00 0.00 0.01 0.03 0.09 0.19 0.34 0.55 0.72 0.78 0.85 0.95 1.10 1.08 0.96 1.06 1.19 1.07 0.99 1.07 1.14 1.05 0.84 0.66 0.50 0.39 0.36 0.42 0.50 0.53 0.48 0.44 0.45 0.49", "LAK, whole hole": "0.00 0.00 0.00 0.00 0.00 0.00 0.00 0.00 0.00 0.00 0.02 0.07 0.22 0.55 0.97 1.33 1.27 1.14 1.14 0.98 0.83 0.81 0.84 0.83 0.76 0.71 0.74 0.76 0.69 0.57 0.46 0.39 0.33 0.32 0.33 0.39 0.44 0.42 0.38 0.36 0.37"}, "peaks_in_eV_(and_Mb)": {"r²SCAN, whole hole": "535.6 (1.35), 539.4 (0.89), 541.2 (0.82), 546.0 (0.44)", "r²SCAN, half a hole": "537.7 (1.13), 539.5 (1.19), 541.5 (1.14), 545.9 (0.53)", "LAK, whole hole": "535.6 (1.36), 541.3 (0.76), 546.0 (0.44)"}, "edge_eV": {"r²SCAN, whole hole": 534.04, "r²SCAN, half a hole": 534.22, "LAK, whole hole": 534.05}, "mean_energy_eV": {"r²SCAN, whole hole": 539.56, "r²SCAN, half a hole": 540.35, "LAK, whole hole": 539.57}}, "change_from_the_perfect_film_eV": {"edge": {"r²SCAN, whole hole": 2.11, "r²SCAN, half a hole": 2.38, "LAK, whole hole": 2.14}, "mean energy": {"r²SCAN, whole hole": 0.97, "r²SCAN, half a hole": 1.47, "LAK, whole hole": 0.97}}, "run_times": ["r²SCAN ground state, with core levels and field gradients, in VASP, 2 runs (180 to 181 atoms): 568 to 685 s each on 16 vCPUs (AMD EPYC, Intel Xeon).", "r²SCAN single point with a core hole, and its absorption at that density, in VASP, 2 runs (180 to 181 atoms): 2,050 to 3,029 s each on 16 vCPUs (AMD EPYC, Intel Xeon).", "r²SCAN single point with half a core hole, and its absorption at that density, in VASP, 2 runs (180 to 181 atoms): 2,071 to 2,434 s each on 16 vCPUs (AMD EPYC, Intel Xeon).", "LAK single point with a core hole, and its absorption at that density, in VASP, 2 runs (180 to 181 atoms): 2,984 to 3,120 s each on 16 vCPUs (AMD EPYC).", "LAK ground state, with core levels and field gradients, in VASP, 2 runs (180 to 181 atoms): 754 to 1,053 s each on 16 vCPUs (AMD EPYC, Intel Xeon)."]}